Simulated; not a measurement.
{"formula": "AgPN2", "space_group": "I-42d", "property": "phonon spectrum", "method": {"name": "harmonic phonons by finite displacements in r²SCAN", "program": "The DFT code for the forces and phonopy 4.13 for the interpolation, with our own scripts for the force constants and sums", "known_error": "In our tests of r²SCAN on insulators without moments, the highest optical frequency at Γ, without any longitudinal shift, was typically 1.3% from the measured one (91 crystals) and the entropy at 298 K 1.2% (62), with nine in ten within about 6 and 4%, but one soft polar mode was 30% too low."}, "notes": ["The force constants are from frozen waves at 4 distinct wavevectors, on a superlattice that is at least 9 Å across.", "The LO–TO splitting is from Born charges and ε∞ found by perturbation theory with r²SCAN.", "The optical frequencies at Γ are without the shift of the longitudinal modes.", "On a superlattice under 10 Å across the displacements may be off by 5% or more, since it has few of the long waves on which they rest.", "The sums over the modes are given whether or not the crystal survives to each temperature, and leave out anharmonicity and thermal expansion.", "An instability between the calculated wavevectors could be missed, as could a weak one to a uniform strain.", "The Debye temperature is that of a Debye spectrum with the same mean frequency, and can lie far from the usual one, which rests on the sound waves.", "The dispersion's lines are in the reciprocal axes of the conventional cell, and run from Γ up to the wave that doubles the primitive cell. A point with * is interpolated, which is least sure for the lowest branches, and can make a real mode imaginary. At ζ = 0 the longitudinal modes have their shift for that direction. On a superlattice under 10 Å across, a low mode with * can be off by half or more, as one was in our test of HfVGe.", "Wavevectors q are in the reciprocal axes of the conventional cell.", "The remaining notes are on the crystal's structure and ground state.", "The gap in r²SCAN is typically 20 to 30% too narrow, by our tests."], "values": {"has_imaginary_modes": false, "highest_frequency_cm-1": 1131, "optical_frequencies_at_gamma_cm-1": [97, 99, 99, 136, 170, 170, 325, 325, 474, 488, 510, 531, 531, 573, 664, 706, 706, 1006, 1006, 1006, 1099], "highest_longitudinal_frequency_at_gamma_cm-1": 1131, "frequencies_at_zone_boundary_cm-1": {"q = (1/2, 0, 1/2)": [78, 79, 90, 98, 99, 114, 170, 177, 350, 352, 371, 414, 424, 495, 502, 534, 568, 681, 695, 766, 1000, 1002, 1100, 1125], "q = (0, 0, 1)": [80, 80, 92, 92, 106, 106, 210, 210, 390, 390, 407, 407, 438, 438, 495, 495, 618, 618, 748, 748, 996, 996, 1122, 1122], "q = (1/2, 1/2, 0)": [82, 82, 95, 95, 100, 100, 238, 238, 343, 343, 385, 385, 444, 444, 509, 509, 633, 633, 737, 737, 996, 996, 1118, 1118]}, "dispersion_cm-1": {"(ζ, 0, 0)": {"ζ = 0": [0, 0, 0, 97, 99, 99, 136, 170, 182, 325, 330, 474, 488, 510, 531, 573, 579, 664, 706, 753, 1006, 1006, 1099, 1127], "ζ = 1/4*": [50, 58, 92, 95, 96, 105, 167, 175, 208, 329, 329, 446, 483, 497, 531, 558, 585, 674, 686, 764, 1000, 1008, 1106, 1120], "ζ = 1/2*": [78, 82, 87, 96, 110, 114, 178, 249, 280, 354, 357, 368, 479, 486, 523, 556, 562, 637, 706, 779, 998, 1004, 1107, 1117], "ζ = 3/4*": [81, 88, 90, 92, 107, 109, 195, 265, 333, 344, 392, 408, 455, 466, 509, 523, 583, 612, 736, 772, 997, 999, 1112, 1121], "ζ = 1": [80, 80, 92, 92, 106, 106, 210, 210, 390, 390, 407, 407, 438, 438, 495, 495, 618, 618, 748, 748, 996, 996, 1122, 1122]}, "(ζ, ζ, 0)": {"ζ = 0": [0, 0, 0, 97, 99, 99, 136, 170, 182, 325, 330, 474, 488, 510, 531, 573, 579, 664, 706, 753, 1006, 1006, 1099, 1127], "ζ = 1/8*": [42, 46, 74, 94, 96, 103, 154, 180, 187, 323, 333, 464, 479, 504, 522, 578, 584, 667, 698, 754, 1004, 1005, 1103, 1124], "ζ = 1/4*": [72, 74, 89, 91, 106, 107, 193, 204, 228, 327, 347, 435, 455, 497, 503, 572, 598, 665, 694, 753, 1000, 1002, 1111, 1119], "ζ = 3/8*": [80, 84, 91, 93, 102, 104, 226, 227, 291, 349, 380, 395, 428, 479, 495, 543, 616, 648, 716, 749, 997, 998, 1116, 1117], "ζ = 1/2": [82, 82, 95, 95, 100, 100, 238, 238, 343, 343, 385, 385, 444, 444, 509, 509, 633, 633, 737, 737, 996, 996, 1118, 1118]}, "(0, 0, ζ)": {"ζ = 0": [0, 0, 0, 97, 99, 99, 145, 170, 170, 325, 325, 474, 510, 531, 531, 573, 586, 664, 706, 706, 1006, 1006, 1099, 1131], "ζ = 1/4*": [44, 44, 67, 97, 98, 98, 170, 181, 181, 328, 328, 469, 506, 523, 523, 567, 589, 657, 712, 712, 1004, 1004, 1103, 1130], "ζ = 1/2*": [72, 72, 87, 95, 97, 97, 200, 200, 242, 342, 342, 457, 498, 501, 501, 546, 597, 642, 727, 727, 1001, 1001, 1111, 1127], "ζ = 3/4*": [79, 79, 91, 93, 103, 103, 209, 209, 322, 376, 376, 435, 467, 467, 493, 515, 607, 629, 742, 742, 998, 998, 1118, 1125], "ζ = 1": [80, 80, 92, 92, 106, 106, 210, 210, 390, 390, 407, 407, 438, 438, 495, 495, 618, 618, 748, 748, 996, 996, 1122, 1122]}}, "density_of_states": {"bin_width_cm-1": 100, "percent_of_modes": [18, 11, 7, 11, 11, 12, 5, 8, 0, 5, 3, 8]}, "mean_frequency_cm-1": 471, "mean_frequency_by_element_cm-1": {"Ag": 98, "P": 549, "N": 619}, "debye_temperature_of_the_mean_frequency_K": 904, "widest_gap_cm-1": 215, "branch_groups": [{"branches": 6, "range_cm-1": [0, 115], "kinetic_energy_percent": {"Ag": 96}}, {"branches": 14, "range_cm-1": [136, 781], "kinetic_energy_percent": {"N": 60, "P": 38}}, {"branches": 2, "range_cm-1": [996, 1008], "kinetic_energy_percent": {"N": 84, "P": 16}}, {"branches": 2, "range_cm-1": [1099, 1131], "kinetic_energy_percent": {"N": 87, "P": 13}}], "zero_point_energy_meV_per_atom": 87.6, "vibrational_free_energy_meV_per_atom": {"50 K": 87, "100 K": 85, "200 K": 76, "298 K": 60, "600 K": -20, "1000 K": -178}, "vibrational_entropy_J_per_K_mol_atoms": {"50 K": 1.9, "100 K": 5.7, "200 K": 12.6, "298 K": 18.4, "600 K": 31.9, "1000 K": 43.5}, "isochoric_heat_capacity_J_per_K_mol_atoms": {"50 K": 3.9, "100 K": 7.4, "200 K": 12.7, "298 K": 16.5, "600 K": 21.7, "1000 K": 23.6}, "isochoric_specific_heat_at_298_K_J_per_g_K": 0.395, "mean_on_site_force_constant_N_per_m": {"Ag": 71, "P": 666, "N": 394}, "rms_displacement_along_one_axis_at_298_K_Å": {"Ag": 0.092, "P": 0.054, "N": 0.07}, "rms_displacement_along_one_axis_at_0_K_Å": {"Ag": 0.041, "P": 0.037, "N": 0.051}, "rms_displacement_by_axis_at_298_K_Å": {"Ag": {"c": 0.098, "perpendicular to c": 0.088}, "P": {"c": 0.055, "perpendicular to c": 0.054}, "N": {"c": 0.073, "perpendicular to c": 0.068}}}, "structure": {"cell": {"a": 4.868, "c": 7.447}, "sites": [["Ag", "4a", 0, 0, 0], ["P", "4b", 0, 0, 0.5], ["N", "8d", 0.3785, 0.25, 0.125]], "relaxed_in": "r²SCAN", "starting_structure": "a calculated one from the Alexandria database"}, "ground_state": {"method": "r²SCAN", "program": "dft", "energy_above_hull_meV_per_atom": 114, "magnetic_order": "none"}, "notes_on_the_results": {"notes": ["The zone's boundary is listed only where a wave doubles the cell. The softest mode there has 85% of its kinetic energy on Ag. Ag moves furthest."]}, "run_times": {"this_property": ["r²SCAN single point (8 atoms, 8×8×8 k-mesh): 14 s on 4 vCPUs (AMD EPYC).", "r²SCAN single point, 31 runs: from 10 s (8 atoms, 8×8×8 k-mesh) to 25 s (16 atoms, 256 k-points) on 16 vCPUs (AMD EPYC), summing to 9.6 min.", "r²SCAN DFPT permittivity and Born charges with their ground state (8 atoms, 5×5×5 k-mesh, further k-points of its own for the field's response): 13 s on 4 vCPUs (AMD EPYC).", "phonopy, phonon spectrum and thermal properties from given force constants (8 atoms): 4 s on 4 vCPUs (AMD EPYC).", "phonopy, phonon density of states from given force constants (8 atoms): 2 s on 4 vCPUs (AMD EPYC).", "phonopy, phonon dispersion from given force constants (8 atoms): 2 s on 4 vCPUs (AMD EPYC).", "Together these used 2.6 vCPU-hours."]}}